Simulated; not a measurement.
{"formula": "Rb3Ag2SnCl9", "space_group": "P-3m1", "property": "Mössbauer parameters", "of": {"nucleus": "119Sn"}, "method": {"name": "r²SCAN+rVV10", "program": "dft", "known_error": "In our tests its isomer shifts missed 27 measured ones by 0.12 mm/s on average, and its splittings were typically a quarter off, and too large for tin(II)."}, "notes": ["The parameters are for atoms at rest. Velocities are for the γ ray of 23.87 keV. The splitting has the sign of eQVzz, for the excited level's tabulated quadrupole moment Q of −132 mb (Stone, IAEA, INDC(NDS)-0833, 2021).", "The isomer shift is against CaSnO₃ or SnO₂, from the density at the nucleus by a straight line that is fitted to the measured shifts of 27 sites. How well it ranks similar crystals hasn't been tested.", "Spin–orbit coupling is left out, which can move the gradients at and beside Sn. In our tests it moved some heavy elements' by next to nothing, and Bi's in Bi₂Se₃ by over half.", "The remaining notes are on the crystal's structure and ground state.", "r²SCAN+rVV10 puts Cu's and Ag's filled d levels too high, so such a compound's gap is typically 1 to 2 eV too narrow, and can close."], "values": {"sites": {"Sn": {"isomer_shift_mm_per_s": 1.15, "quadrupole_splitting_mm_per_s": -0.03, "Vzz_1e21_V_per_m2": 0.32, "asymmetry": 0, "Vzz_axis": "along c"}}}, "structure": {"cell": {"a": 7.311, "c": 8.999}, "sites": [["Rb", "1a", 0, 0, 0], ["Rb", "2d", "1/3", "2/3", 0.2886], ["Ag", "2d", "1/3", "2/3", 0.8367], ["Sn", "1b", 0, 0, 0.5], ["Cl", "3e", 0.5, 0, 0], ["Cl", "6i", 0.1597, 0.8403, 0.6583]], "relaxed_in": "r²SCAN+rVV10", "starting_structure": "a calculated one from the Alexandria database"}, "ground_state": {"method": "r²SCAN+rVV10", "program": "dft", "energy_above_hull_meV_per_atom": 49, "magnetic_order": "none"}, "notes_on_the_results": {"notes": ["By Löwdin's projections, Sn's valence shell holds 1.15 s and 1.76 p electrons, of which the p orbital along the axis of Vzz holds 0.59 electrons, and the two across it 0.59 each on average. These counts move charge from anions to cations, so they compare only between sites with like neighbours, and to about 0.03 electron. In our tests an imbalance of under 0.2 electron followed the gradient poorly. In a few test crystals an s electron was worth about +3.6 mm/s of shift, and a p electron −0.4."]}, "run_times": {"this_property": ["r²SCAN+rVV10 single point with electric field gradients, 2 runs (15 atoms): 7 s (525 k-points) and 13 s (288 k-points) on 16 vCPUs.", "r²SCAN+rVV10 single point (15 atoms, 288 k-points): 8 s on 16 vCPUs (AMD EPYC).", "Together these used 7.5 vCPU-minutes."]}}